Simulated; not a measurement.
{"reaction": "[Ba(H₂O)₉]²⁺ + C₆H₄O₂²⁻ ⇌ [Ba(C₆H₄O₂)(H₂O)₆] + 3 H₂O", "what": "Binding of C₆H₄O₂²⁻, to give Ba(II) with 1 × catecholate, at a net charge of 0", "ligand": {"name": "catecholate", "as_a_neutral_molecule": "C₆H₆O₂", "SMILES_without_its_movable_protons,_and_with_its_donors_numbered": "[O-:1]c1ccccc1[O-:2]"}, "about": "An equilibrium in water at 25 °C and infinite dilution, of the sort that decides what wet etches, cleans and polishes dissolve and keep in solution. A complex here has one central atom, and is given in its lowest form found, with whatever number of bound waters that has. Ions and ligands are crossed to fill series, so many of these species would really precipitate, polymerise or react further, or form too slowly to be seen, and none of that is considered.", "series": ["Binding of C₆H₄O₂²⁻, to give M(II) with 1 × catecholate, at a net charge of 0", "Binding of L, with a charge of −2, to give Ba(II) with 1 × L, at a net charge of 0", "Binding of C₆H₄O₂²⁻, to give Ba(II) with n × catecholate, at a net charge of +2 − 2n"], "method": {"solvent": "There are two models of the water, both inside a continuum. The fuller one gives each solute 12 explicit outer waters, beyond any that are bound to its centre. The other has no outer waters. The continuum has no hydrogen bonds, and hydrates small or highly charged ions too weakly, so without outer waters a reaction that neutralises charge is often too favourable by many powers of ten.", "structures": "The learned potential OrbMol-v2, with a cheap continuum and corrections from DFT, searched the number of bound waters, the donors, the protons' places, the shape and the conformation. The lowest forms were then relaxed in B3LYP-D4 by PySCF, in C-PCM water with SMD's radii, with def2-SVP on H to F, def2-TZVP on heavier atoms (less the main groups' f functions), and diffuse functions on N, chalcogens and halogens. They were ranked by their free energy in ωB97M-V, the main method, less 8 kJ/mol for each bound water, which is our estimate of its gain from outer waters. The lowest was given outer waters, as were any close second and any likely form with one or two more bound waters, which may last only among outer ones. The lowest of those was then taken, by that method and the potential's vibrations, or by DFT's own where those were in doubt. It's used in every method. The model with no outer waters uses the form from which that cluster was begun, which needn't be its own lowest. Except under its clusters, a species is described below as it is with no outer waters.", "outer_waters": "The learned potential searched about 250 arrangements of the outer waters on that form, and B3LYP-D4 relaxed the whole of the likeliest cluster in which the solute keeps its protons and ligands. Its vibrations are from one-sided differences of DFT's forces, less the potential's estimate of their anharmonic error. A solute X has the chemical potential of X(H₂O)₁₂, less that of (H₂O)₁₂ at a twelfth of the liquid's concentration. One minimum so stands for the liquid's many arrangements. Bound waters may come off as it relaxes, which leaves more than 12 outer ones, and those further ones are subtracted at water's own chemical potential. The solute's conformation isn't searched again among the waters, so it may keep an inner hydrogen bond that they would really open. A free ligand, or an ion with only water's ligands, usually has the mean of two or three independent searches. Any CCSD(T) value with outer waters is ωB97M-V's, plus what CCSD(T) changes in the reaction without them, in which each proton is for this counted as H₃O⁺ less H₂O. There is none if a species has another form among the waters.", "free_energies": "All methods share the terms for nuclear motion: a rigid rotor with B3LYP-D4's unscaled harmonic vibrations, from differences of its forces, with Grimme's free-rotor entropy for modes under about 100 cm⁻¹. Small imaginary wavenumbers, which waters' nearly free turns often give, count as real. The terms include the spin's multiplicity and the symmetry number, which for a complex and its clusters is that of its donors on the nearest ideal polyhedron, halved if it's chiral and its ligand isn't. A linear complex has the whole molecule's, if that is larger. Other forms, conformers and orbital degeneracy aren't counted. Solutes are at 1 mol/L, and water is the pure liquid.", "energies": "Final energies are single points by PySCF, in the def2-TZVPD basis with density fitting, in SMD's continuum of water at 25 °C, with SMD18's radii for Br and I and at least 2 Å for each metal. Elements past Kr have def2's scalar-relativistic core potentials, and there is no other relativity, no spin–orbit coupling and no counterpoise correction. The second continuum is C-PCM, with 1.2 times the van der Waals radii (1.32 Å for H, and at least 2.4 Å for metals) and no surface tensions. The values in a vacuum are on the same structures. There most ions with two or more negative charges don't bind their last electrons, which only the basis holds in. Ba's radius in SMD is set to 2.68 Å, from Mantina and colleagues (doi:10.1021/jp8111556), in place of PySCF's default of 2.49 Å.", "water": "With outer waters, a water molecule's chemical potential is the step from (H₂O)₁₂ to (H₂O)₁₃, by the means of about 16 searches of each. Without them, it's that of one molecule in the continuum, at 55.34 mol/L.", "properties": "Charges, spins and Wiberg's bond orders are of ωB97M-V's orbitals in SMD, in intrinsic atomic orbitals that are built on the free atoms' Hartree–Fock orbitals. The frontier levels are that calculation's too, where the lowest empty one is often a diffuse state, and the dipole is about the centre of mass.", "tests": "Of 464 species that were searched again with twice the starts, 13 came out over 14 kJ/mol lower with outer waters, which is 2.5 powers of ten in a constant, and 13 as much higher. The largest fall was 25 kJ/mol. Of 925 searches of outer waters on ions that had several, 1 ended over 25 kJ/mol above their middle one, or the lower of two. Such a stray is left out, but wouldn't be noticed in a complex with a ligand, which nearly always has only one. In 189 reactions with no outer waters, ωB97M-V/def2-QZVPPD was 2.9 kJ/mol from the main method on average (4.2% of their free energies' mean size). In 189 reactions with no outer waters, ωB97M-V by Psi4 was 0.9 kJ/mol from the main method on average (1.3% of their free energies' mean size).", "runs": "The runs below include those on rival forms, whose warnings needn't apply to the forms that are used."}, "results": [{"model": "with 12 outer waters", "equation": "[Ba(H₂O)₉]²⁺ + C₆H₄O₂²⁻ ⇌ [Ba(C₆H₄O₂)(H₂O)₆] + 3 H₂O", "known_error": "Against 553 binding constants that were measured, or follow from measured constants, ωB97M-V's values with 12 outer waters were 2.5 powers of ten off on average (50% of their mean size), with a mean error of +1.8. The other methods' average misses were: PBE0-D3(BJ) 3.3, r²SCAN-D4 2.9, CCSD(T) 2.5 (on 131). Between like-charged cases that differ only in the ion or the ligand, the 2741 changes were off by 67% of their measured mean size, and 92% of the 1754 of a power of ten or more had the right sign. Within one oxidation state, the 2708 changes were off by 67% of their measured mean size, and 92% of the 1736 of a power of ten or more had the right sign. The check of ωB97M-V, whose marks were 2 powers of ten, 50% and 85%, was missed. For the 172 with a ligand that we class, like this one, as binding by two donors, the mean error was +2.3, with a standard deviation of 1.8. For the 77 with this case's charges, the mean error was +2.1, with a standard deviation of 2.1. For the 10 with this ion, the mean error was +0.8, with a standard deviation of 3.5. For the 9 with this ligand, the mean error was +2.7, with a standard deviation of 2.2.", "scatter": "Independent searches of one solute's outer waters scatter by about 6 kJ/mol, which here is a standard deviation of about 1.4 in the value.", "log₁₀ K of binding": {"ωB97M-V": 4.7, "PBE0-D3(BJ)": 6.4, "r²SCAN-D4": 4.2}, "agreement": "The 3 methods agree in sign, and span 2.2, or 47% of ωB97M-V's value. They share the structures and the model of the water, whose errors aren't in that spread."}, {"model": "with no outer waters", "equation": "[Ba(H₂O)₉]²⁺ + C₆H₄O₂²⁻ ⇌ [Ba(C₆H₄O₂)(H₂O)₆] + 3 H₂O", "known_error": "Against 553 binding constants that were measured, or follow from measured constants, ωB97M-V's values with no outer waters were 9.3 powers of ten off on average (185% of their mean size), with a mean error of +9.3. The other methods' average misses were: PBE0-D3(BJ) 10.0, r²SCAN-D4 10.1, LC-ωPBE-D3(BJ) 10.4, CCSD(T) 9.1 (on 188). Between like-charged cases that differ only in the ion or the ligand, the 2741 changes were off by 121% of their measured mean size, and 93% of the 1754 of a power of ten or more had the right sign. Within one oxidation state, the 2708 changes were off by 120% of their measured mean size, and 93% of the 1736 of a power of ten or more had the right sign. The check of ωB97M-V, whose marks were 2 powers of ten, 50% and 85%, was missed. For the 172 with a ligand that we class, like this one, as binding by two donors, the mean error was +9.8, with a standard deviation of 4.6. For the 77 with this case's charges, the mean error was +10.2, with a standard deviation of 3.4. For the 10 with this ion, the mean error was +4.3, with a standard deviation of 5.2. For the 9 with this ligand, the mean error was +15.7, with a standard deviation of 6.3.", "log₁₀ K of binding": {"ωB97M-V": 11.9, "PBE0-D3(BJ)": 12.9, "r²SCAN-D4": 12.3, "LC-ωPBE-D3(BJ)": 12.7}, "agreement": "The 4 methods agree in sign, and span 1.0, or 8% of ωB97M-V's value. They share the structures and the model of the water, whose errors aren't in that spread.", "in_another_continuum": {"ωB97M-V in C-PCM": 18.2}}], "free_energy's_parts_kJ_per_mol": {"ωB97M-V energy in a vacuum": -1424.3, "ωB97M-V SMD solvation": 1369.3, "B3LYP-D4 nuclear motion, with spin and symmetry": -12.7, "total with no outer waters": -67.6, "ωB97M-V change to the model with outer waters": 41.0, "total with 12 outer waters": -26.6}, "species": [{"species": "[Ba(H₂O)₉]²⁺", "spin": "singlet", "coordination_number": 9, "shape": "tricapped trigonal prismatic", "bonds_to_the_centre": [{"donor": "H₂O", "B3LYP-D4_lengths_Å": [2.837, 2.84, 2.84, 2.843, 2.843, 2.843, 2.853, 2.855, 2.857], "ωB97M-V_bond_orders": [0.04, 0.04, 0.04, 0.04, 0.04, 0.04, 0.04, 0.04, 0.04]}], "ωB97M-V_charges_e": {"Ba": 1.83, "H₂O, on average": 0.02}, "most_positive_proton": {"on": "O", "ωB97M-V_charge_e": 0.421, "B3LYP-D4_bond_length_Å": 0.969}, "ωB97M-V_levels_eV": {"highest filled": -11.929, "lowest empty": 0.195}, "ωB97M-V_dipole_D": 3.7, "ωB97M-V_SMD_solvation_energy_kJ_per_mol": -777.5, "B3LYP-D4_zero_point_energy_kJ_per_mol": 541.3, "B3LYP-D4_symmetric_stretch_of_the_bonds_to_the_centre_cm⁻¹": 205, "symmetry_number": 6, "searched": {"relaxations by the learned potential": 132, "constitutions ranked by DFT": 6, "forms that DFT began to relax": 6}, "other_forms": [{"form": "[Ba(H₂O)₈]²⁺", "spin": "singlet", "shape": "square antiprismatic", "donors": {"H₂O": 8}, "free_energy_above_it_with_no_outer_waters_kJ_per_mol": {"ωB97M-V": -0.6, "PBE0-D3(BJ)": -3.5, "r²SCAN-D4": 1.4, "LC-ωPBE-D3(BJ)": -4.7}}, {"form": "[Ba(H₂O)₇]²⁺", "spin": "singlet", "shape": "capped trigonal prismatic", "donors": {"H₂O": 7}, "free_energy_above_it_with_no_outer_waters_kJ_per_mol": {"ωB97M-V": 2.5, "PBE0-D3(BJ)": -2.9, "r²SCAN-D4": 5.3, "LC-ωPBE-D3(BJ)": -4.9}}], "forms_compared_with_outer_waters": {"about": "Each is from its own search, and as DFT left it. Their free energies are by ωB97M-V and the learned potential's vibrations, and are unsure by about 10 kJ/mol. ", "forms": [{"form": "[Ba(H₂O)₉]²⁺", "spin": "singlet", "shape": "capped square antiprismatic", "donors": {"H₂O": 9}, "free_energy_kJ_per_mol": 0}, {"form": "[Ba(H₂O)₈]²⁺", "spin": "singlet", "shape": "square antiprismatic", "donors": {"H₂O": 8}, "free_energy_kJ_per_mol": 4}]}, "its_clusters_with_outer_waters": [{"hydrogen_bonds_given_to_the_outer_waters": 17, "hydrogen_bonds_taken_from_them": 6, "ωB97M-V_charge_on_them_e": 0.55, "B3LYP-D4_bonds_to_the_centre_Å": {"H₂O": [2.805, 2.842, 2.847, 2.872, 2.889, 2.909, 2.936, 2.967, 2.967]}, "ωB97M-V_chemical_potential_less_that_with_no_outer_waters_kJ_per_mol": 20.3}, {"hydrogen_bonds_given_to_the_outer_waters": 15, "hydrogen_bonds_taken_from_them": 7, "ωB97M-V_charge_on_them_e": 0.37, "B3LYP-D4_bonds_to_the_centre_Å": {"H₂O": [2.824, 2.869, 2.894, 2.898, 2.91, 2.918, 2.924, 2.926, 2.927]}, "ωB97M-V_chemical_potential_less_that_with_no_outer_waters_kJ_per_mol": 21.2}]}, {"species": "C₆H₄O₂²⁻", "spin": "singlet", "ωB97M-V_most_negative_donor's_charge_e": -0.92, "ωB97M-V_levels_eV": {"highest filled": -6.271, "lowest empty": 1.374}, "ωB97M-V_dipole_D": 12.17, "ωB97M-V_SMD_solvation_energy_kJ_per_mol": -926.7, "B3LYP-D4_zero_point_energy_kJ_per_mol": 218.0, "symmetry_number": 2, "searched": {"relaxations by the learned potential": 132, "constitutions ranked by DFT": 1, "forms that DFT began to relax": 3}, "its_clusters_with_outer_waters": [{"hydrogen_bonds_given_to_the_outer_waters": 0, "hydrogen_bonds_taken_from_them": 6, "ωB97M-V_charge_on_them_e": -0.68, "ωB97M-V_chemical_potential_less_that_with_no_outer_waters_kJ_per_mol": -67.7}, {"hydrogen_bonds_given_to_the_outer_waters": 0, "hydrogen_bonds_taken_from_them": 6, "ωB97M-V_charge_on_them_e": -0.68, "ωB97M-V_chemical_potential_less_that_with_no_outer_waters_kJ_per_mol": -67.4}, {"hydrogen_bonds_given_to_the_outer_waters": 0, "hydrogen_bonds_taken_from_them": 6, "ωB97M-V_charge_on_them_e": -0.65, "ωB97M-V_chemical_potential_less_that_with_no_outer_waters_kJ_per_mol": -65.4}]}, {"species": "[Ba(C₆H₄O₂)(H₂O)₆]", "spin": "singlet", "coordination_number": 8, "shape": "distorted dodecahedral", "bonds_to_the_centre": [{"donor": "phenolic O of C₆H₄O₂", "B3LYP-D4_lengths_Å": [2.701, 2.725], "ωB97M-V_bond_orders": [0.04, 0.04]}, {"donor": "H₂O", "B3LYP-D4_lengths_Å": [2.801, 2.808, 2.827, 2.837, 2.94, 2.979], "ωB97M-V_bond_orders": [0.04, 0.04, 0.04, 0.04, 0.03, 0.03]}], "ωB97M-V_charges_e": {"Ba": 1.84, "C₆H₄O₂": -1.72, "H₂O, on average": -0.02}, "most_positive_proton": {"on": "O", "ωB97M-V_charge_e": 0.424, "B3LYP-D4_bond_length_Å": 0.97}, "ωB97M-V_levels_eV": {"highest filled": -6.914, "lowest empty": 0.335}, "ωB97M-V_dipole_D": 22.03, "ωB97M-V_SMD_solvation_energy_kJ_per_mol": -242.5, "B3LYP-D4_zero_point_energy_kJ_per_mol": 588.4, "symmetry_number": 0.5, "searched": {"relaxations by the learned potential": 176, "constitutions ranked by DFT": 26, "forms that DFT began to relax": 9}, "other_forms": [{"form": "[Ba(C₆H₄O₂)(H₂O)₅]", "spin": "singlet", "shape": "capped trigonal prismatic", "donors": {"phenolic O of C₆H₄O₂": 2, "H₂O": 5}, "free_energy_above_it_with_no_outer_waters_kJ_per_mol": {"ωB97M-V": -4.3, "PBE0-D3(BJ)": -5.4, "r²SCAN-D4": -0.7, "LC-ωPBE-D3(BJ)": -6.7}}], "B3LYP-D4_harmonic_wavenumbers_cm⁻¹": "20 24 29 32 37 40 42 44 53 56 71 93 98 109 111 116 118 126 139 147 157 165 175 188 194 199 201 215 242 247 270 276 297 303 320 322 386 408 475 488 507 528 582 588 603 750 765 786 858 861 896 926 937 967 1046 1104 1138 1226 1282 1287 1331 1458 1505 1576 1580 1581 1582 1583 1595 1598 1610 3008 3016 3145 3148 3162 3177 3743 3766 3766 3768 3820 3822 3832 3844 3846 3846", "B3LYP-D4_atoms_Å": "Ba 0.000 0.000 0.000; O 0.812 -1.780 -1.897; C 2.142 -1.870 -1.970; C 2.806 -2.181 -3.172; C 4.207 -2.260 -3.254; C 4.978 -2.022 -2.115; C 4.344 -1.705 -0.902; C 2.943 -1.621 -0.790; O 2.336 -1.307 0.356; H 2.193 -2.363 -4.061; H 4.684 -2.504 -4.208; H 6.070 -2.077 -2.160; H 4.940 -1.515 -0.003; O -0.722 -2.849 -0.085; O -1.030 -0.512 2.554; O 1.716 1.442 -1.739; O -2.395 0.010 -1.466; O 2.314 0.948 1.618; O -0.846 2.696 0.072; H -0.102 -2.655 -0.854; H -1.550 -3.152 -0.486; H -0.962 0.084 3.316; H -1.054 -1.403 2.936; H 2.352 0.863 -2.191; H 1.389 2.037 -2.432; H -2.810 0.795 -1.855; H -2.715 -0.734 -2.000; H 2.581 0.092 1.161; H 2.865 1.639 1.222; H -1.720 2.989 0.373; H -0.251 3.431 0.287", "forms_compared_with_outer_waters": {"about": "Each is from its own search, and as DFT left it. Their free energies are by ωB97M-V and the learned potential's vibrations, and are unsure by about 10 kJ/mol. ", "forms": [{"form": "[Ba(C₆H₄O₂)(H₂O)₆]", "spin": "singlet", "shape": "dodecahedral", "donors": {"phenolic O of C₆H₄O₂": 2, "H₂O": 6}, "free_energy_kJ_per_mol": 0}, {"form": "[Ba(C₆H₄O₂)(H₂O)₅]", "spin": "singlet", "shape": "pentagonal bipyramidal", "donors": {"phenolic O of C₆H₄O₂": 2, "H₂O": 5}, "free_energy_kJ_per_mol": 17}]}, "its_clusters_with_outer_waters": [{"hydrogen_bonds_given_to_the_outer_waters": 11, "hydrogen_bonds_taken_from_them": 8, "ωB97M-V_charge_on_them_e": 0.02, "B3LYP-D4_bonds_to_the_centre_Å": {"phenolic O of C₆H₄O₂": [2.672, 2.774], "H₂O": [2.807, 2.816, 2.85, 2.872, 2.967, 3.102]}, "ωB97M-V_chemical_potential_less_that_with_no_outer_waters_kJ_per_mol": -32.2}], "the_first_cluster's_B3LYP-D4_atoms_Å": "Ba 0.000 0.000 0.000; O 0.474 -1.989 -1.875; C 1.674 -2.602 -1.844; C 2.070 -3.499 -2.850; C 3.319 -4.139 -2.816; C 4.195 -3.886 -1.759; C 3.820 -2.992 -0.744; C 2.576 -2.335 -0.760; O 2.219 -1.475 0.205; H 1.375 -3.691 -3.672; H 3.598 -4.831 -3.616; H 5.171 -4.378 -1.716; H 4.500 -2.785 0.088; O -1.081 -2.905 0.134; O -0.799 -0.353 2.713; O -0.223 1.611 -2.299; O -2.838 -0.098 -0.426; O 1.919 1.985 0.508; O -1.440 2.418 0.939; H -0.498 -2.759 -0.655; H -1.989 -2.908 -0.230; H -1.749 -0.102 2.729; H -0.751 -1.328 2.886; H -0.105 1.003 -3.070; H -1.146 1.940 -2.319; H -3.063 0.680 -0.979; H -3.174 -0.908 -0.877; H 2.742 1.534 0.809; H 1.630 2.575 1.237; H -2.130 2.065 1.535; H -0.808 2.902 1.516; O -1.547 -3.096 -3.296; H -1.626 -2.567 -4.116; H -0.757 -2.719 -2.818; O 0.431 -0.367 -4.056; H -0.278 -0.704 -4.640; H 0.453 -1.001 -3.290; O 0.808 1.268 4.186; H 0.199 0.642 3.716; H 0.450 1.351 5.082; O 0.612 3.390 2.520; H 0.687 2.707 3.237; H 0.771 4.249 2.938; O -2.774 2.447 -1.536; H -2.381 2.707 -0.676; H -3.426 3.144 -1.775; O -3.312 0.648 2.157; H -3.356 0.289 1.236; H -4.205 0.579 2.525; O 2.298 -2.572 2.603; H 2.558 -1.864 3.211; H 2.298 -2.144 1.692; O -3.405 -2.552 -1.452; H -2.808 -2.775 -2.220; H -4.243 -3.012 -1.605; O -4.637 4.350 -2.307; H -4.282 5.254 -2.305; H -5.400 4.389 -1.709; O -0.406 -3.043 2.815; H -0.656 -3.116 1.867; H 0.578 -2.942 2.797; O 4.023 0.276 0.998; H 3.391 -0.453 0.709; H 4.248 0.068 1.916; O -1.681 -1.455 -5.602; H -2.479 -0.918 -5.729; H -1.496 -1.843 -6.472"}], "run_times": ["a search by a learned potential (OrbMol-v2, with a cheap continuum), with single points and forces by B3LYP-D4 in C-PCM water in PySCF, 2 runs (31 to 37 atoms): 397 to 1,657 s each on 8 vCPUs (Intel Xeon).", "relaxation of the likeliest forms by B3LYP-D4 in C-PCM water, in PySCF (31 atoms): 2,583 s on 8 vCPUs (AMD EPYC).", "a search by a learned potential (OrbMol-v2, with a cheap continuum), with single points by B3LYP-D4 in C-PCM water in PySCF, 2 runs (3 to 12 atoms): 18 to 85 s each on 8 vCPUs (AMD EPYC).", "relaxation of the likeliest forms by B3LYP-D4 in C-PCM water, in PySCF, 2 runs (3 to 12 atoms): 17 to 85 s each on 4 vCPUs (AMD EPYC).", "vibrations by B3LYP-D4 in C-PCM water, in PySCF, 2 runs (3 to 12 atoms): 5 to 221 s each on 4 vCPUs (AMD EPYC).", "def2-TZVPD single points in PySCF, in four functionals in SMD water, and in ωB97M-V also in C-PCM and a vacuum, 6 runs (3 to 31 atoms): 11 to 1,413 s each on 4 vCPUs (AMD EPYC, Intel Xeon).", "vibrations by B3LYP-D4 in C-PCM water, in PySCF, 5 runs (22 to 31 atoms): 326 to 1,646 s each on 16 vCPUs (AMD EPYC, Intel Xeon).", "a search of outer waters by a learned potential (OrbMol-v2, with a cheap continuum), 10 runs (48 to 70 atoms): 798 to 1,697 s each on 32 vCPUs (AMD EPYC, Intel Xeon).", "relaxation with outer waters by B3LYP-D4 in C-PCM water, in PySCF, 7 runs (48 to 64 atoms): 545 to 1,693 s each on 16 vCPUs (AMD EPYC, Intel Xeon).", "def2-TZVPD single points in PySCF, in three functionals in SMD water, 7 runs (61 to 70 atoms): 760 to 2,897 s each on 32 vCPUs (AMD EPYC, Intel Xeon).", "vibrations with outer waters by B3LYP-D4 in C-PCM water, in PySCF, 16 runs (48 to 67 atoms): 985 to 6,256 s each on 32 vCPUs (AMD EPYC, Intel Xeon).", "def2-TZVPD single points in PySCF, in three functionals in SMD water, 3 runs (48 atoms): 778 to 1,150 s each on 16 vCPUs (AMD EPYC, Intel Xeon).", "relaxation of the likeliest forms by B3LYP-D4 in C-PCM water, in PySCF (37 atoms): 5,255 s on 16 vCPUs (AMD EPYC).", "def2-TZVPD single points in PySCF, in four functionals in SMD water, and in ωB97M-V also in C-PCM and a vacuum, 4 runs (28 to 34 atoms): 746 to 1,263 s each on 8 vCPUs (AMD EPYC).", "a search for forms with more bound waters by a learned potential (OrbMol-v2, with a cheap continuum), with single points by B3LYP-D4 in C-PCM water in PySCF (34 atoms): 201 s on 8 vCPUs (Intel Xeon).", "relaxation with outer waters by B3LYP-D4 in C-PCM water, in PySCF, 3 runs (64 to 70 atoms): 1,140 to 1,406 s each on 32 vCPUs (AMD EPYC)."]}